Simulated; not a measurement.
{"formula": "V4Rh5Sb5", "space_group": "I-4", "property": "effective masses", "method": {"name": "r²SCAN without spin–orbit coupling or phonons, as the bare bands' conductivity masses, averaged over each edge's carriers at 300 K", "program": "The DFT code and BoltzTraP2 26.3.1", "known_error": "We have no test on the edges of a gap that may lie between d levels, whose masses depend strongly on the functional."}, "notes": ["A carrier's mass is the harmonic mean over directions.", "The distance to the next band is the least at one k-point, among the states within 0.1 eV of the edge.", "Spin–orbit coupling on its heavy atoms can change the masses markedly.", "Coordinates of k are in the reciprocal axes of the conventional cell."], "caution": "Some of these results are doubtful; see the notes after them.", "structure": {"cell": {"a": 9.46, "c": 6.021}, "sites": [["V", "8g", 0.0984, 0.2001, 0.2566], ["Rh", "2a", 0, 0, 0], ["Rh", "8g", 0.1078, 0.7155, 0.4729], ["Sb", "2c", 0, 0.5, 0.25], ["Sb", "8g", 0.0868, 0.2163, 0.7618]], "relaxed_in": "r²SCAN", "starting_structure": "a calculated one from the Open Quantum Materials Database"}, "values": {"electron_mass_mₑ": 1.2, "electron_masses_by_direction_mₑ": {"in the ab plane": 1.9, "along c": 0.73}, "electron_density_of_states_mass_mₑ": 2.2, "effective_density_of_conduction_states_at_300_K_per_cm3": 8e+19, "conduction_bottom_at": "zone-boundary point k = (0.5, 0.5, 0)", "distance_to_the_next_conduction_band_eV": 0.23, "hole_mass_mₑ": 1.9, "hole_masses_by_direction_mₑ": {"in the ab plane": 3.7, "along c": 0.99}, "hole_density_of_states_mass_mₑ": 4.7, "effective_density_of_valence_states_at_300_K_per_cm3": 2.5e+20, "valence_top_at": "zone-boundary point k = (0.5, 0, 0.5)", "distance_to_the_next_valence_band_eV": 0.05}, "ground_state": {"method": "r²SCAN", "program": "dft", "energy_above_hull_meV_per_atom": 0, "magnetic_order": "none"}, "notes_on_the_results": {"notes": ["The gap of these bands, 0.58 eV, is well under HSE06's with spin–orbit coupling, 1.22, but HSE06 can overstate the gaps of such compounds, so either may be the nearer.", "The remaining notes are on the crystal's structure and ground state.", "Without spin–orbit coupling, a narrow gap in r²SCAN of a compound of Sb, Te, Hg or Tl can be too wide as well as too narrow."]}, "run_times": {"this_property": ["r²SCAN single point with band energies (14 atoms, 96 k-points, bands at 31 k-points): 34 s on 4 vCPUs (Intel Xeon).", "r²SCAN single point with band energies, 4 runs (14 atoms, 96 k-points): from 43 s (bands at 210 k-points) to 79 s (bands at 320 k-points) on 16 vCPUs (Intel Xeon), summing to 4.4 min.", "BoltzTraP2, band interpolation and Boltzmann transport (14 atoms, 9 bands, 460 irreducible k-points): 9 s on 4 vCPUs (AMD EPYC).", "Together these used 74 vCPU-minutes."]}}